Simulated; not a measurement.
{"reaction": "GaH2(SiH3) → GaH(SiH3) + H", "what": "Loss of H from dihydrido(silyl)gallium as a radical, in the gas", "ligands": {"SiH3": "silyl"}, "about": "Each species is calculated as one uncharged molecule in vacuum, in its lowest form found, whatever its form in a real solid, liquid or vapour. Molecules are chosen to fill series, and some have never been made.", "series": ["Loss of H from MH2(SiH3) as a radical, in the gas", "Loss of X from Ga(SiH3)X2 as a radical, in the gas", "Loss of H from GaH2Z as a radical, in the gas"], "method": {"program": "The DFT code, in Gaussian basis sets, with all electrons and scalar relativity (X2C).", "structures": "Shapes, conformers and spins were searched with the learned potential OrbMol-v2. The lowest few of each spin were then relaxed in PBE0-D3(BJ), which also gave the harmonic vibrations. That used x2c-TZVPPall on C and H, and the energies' basis on other atoms.", "energies": "Single points on those structures, each with a search for lower electronic states, in x2c-TZVPPall (quadruple zeta from K on) with added diffuse functions, and with no counterpoise correction. Open shells are unrestricted, and so is a singlet where that lowers it. Each species has the spin that is lowest in ωB97M-V, which is the main method. ωB97M(2) is a double hybrid.", "CCSD(T)": "On restricted Hartree–Fock orbitals, in x2c-TZVPPall, plus MP2's change on going to x2c-QZVPPall with added diffuse functions. Hf to Hg instead have cc-pwCVTZ-PP and cc-pwCVQZ-PP, with core potentials. The valence is correlated, with any shells just under it, and the rest is frozen. It isn't extrapolated to a complete basis.", "thermal_terms": "An ideal gas at 1 bar, of rigid rotors with PBE0-D3(BJ)'s unscaled harmonic vibrations. The entropy of modes under about 100 cm⁻¹ is damped by Grimme's formula. Only one conformer counts, so entropies and free energies of floppy molecules are rough. All the methods share these terms, and the spin–orbit shift.", "charges_and_bond_orders": "Intrinsic charges and spin populations come from the DFT code's own form of intrinsic atomic orbitals, and bond orders are Wiberg–Mayer indices in similar orbitals.", "spin_orbit_coupling": "Only degenerate radicals' first-order lowering is counted, from their PBE0 orbitals, or for a free atom from the DFT code's built-in PBE atom."}, "check_against_measurements": "This reaction counts as unchecked, as the check had too few cases like it. On 36 measured main-group bond enthalpies (nearly all to H, halogens or alkyls, and none of them to Ga or In), ωB97M-V is off by a mean of 10 kJ/mol (3.1%), and passes the marks that were set beforehand.", "check_of_the_search": "Of 139 random reactions that were searched again, with 2.5 times the effort and other random starts, 0 of 263 species and 2 of 32 saddles came out over 4 kJ/mol lower. The largest fall in a barrier was 41 kJ/mol (13%). The reaction enthalpies moved by a mean of 0.1 kJ/mol (0.04%). That leaves out 1 whose repeat hadn't ended.", "products_less_reactants": {"enthalpy_at_298_K_kJ_per_mol": {"ωB97M-V": 327.2, "PBE0-D3(BJ)": 313.6, "r²SCAN-D4": 317.7, "ωB97M(2)": 330.1, "CCSD(T)": 331.0}, "agreement": "The 5 values agree on its sign. They span 17 kJ/mol, or 5% of ωB97M-V's.", "its_parts_kJ_per_mol": {"ωB97M-V electronic energy": 342.4, "spin–orbit shift": 0.0, "PBE0-D3(BJ) zero-point energy": -20.6, "heating to 298 K": 5.3}, "PBE0-D3(BJ)_entropy_at_298_K_J_per_mol_K": 117, "ωB97M-V_Gibbs_energy_at_1_bar_kJ_per_mol": {"298 K": 292, "500 K": 268, "700 K": 244}, "D3(BJ)_dispersion's_part_of_PBE0's_value_kJ_per_mol": 0.6}, "the_broken_bond_in_PBE0-D3(BJ)": {"ligand": "H", "distances_Å": {"Ga–H": 1.558}, "bond_order": 0.95, "relaxed_force_constant_N_per_m": 222, "ligand's_intrinsic_charge_e": -0.15, "ligand's_Bader_charge_e": -0.39, "electronic_energy_to_part_the_unrelaxed_fragments_kJ_per_mol": 329, "their_relaxation_afterwards_kJ_per_mol": {"the rest": -1, "the ligand": 0}}, "ceilings_on_the_rate": {"method": "A rough ceiling, as no path was searched: the equilibrium constant, times the rate at which the two products would rejoin if every collision of hard spheres 5 Å across did so, and at most kT/h. A barrier to rejoining, a change of spin or the need to line up makes the real rate lower, perhaps by powers of ten. It's the forward rate alone, in the high-pressure limit, so a small molecule at a reactor's pressure can be far slower, and a surface far faster. The rates aren't checked against measurements, and an error of 10 kJ/mol changes one 8-fold at 300 °C. The methods share their entropies, whose error can be tenfold too, and isn't in the spread.", "200 °C": {"log10_of_the_rate_per_s": {"ωB97M-V": -19.4, "PBE0-D3(BJ)": -17.9, "r²SCAN-D4": -18.3, "ωB97M(2)": -19.7, "CCSD(T)": -19.8}, "spread_across_methods_in_powers_of_ten": 1.9, "in_ωB97M-V": {"set_by": "the products' parting", "ΔH_kJ_per_mol": 329, "log10_of_the_prefactor_of_exp(−ΔH/RT)_per_s": 16.9}}, "300 °C": {"log10_of_the_rate_per_s": {"ωB97M-V": -13.1, "PBE0-D3(BJ)": -11.8, "r²SCAN-D4": -12.2, "ωB97M(2)": -13.4, "CCSD(T)": -13.4}, "spread_across_methods_in_powers_of_ten": 1.6, "in_ωB97M-V": {"set_by": "the products' parting", "ΔH_kJ_per_mol": 330, "log10_of_the_prefactor_of_exp(−ΔH/RT)_per_s": 17.0}}, "400 °C": {"log10_of_the_rate_per_s": {"ωB97M-V": -8.7, "PBE0-D3(BJ)": -7.6, "r²SCAN-D4": -7.9, "ωB97M(2)": -8.9, "CCSD(T)": -9.0}, "spread_across_methods_in_powers_of_ten": 1.4, "in_ωB97M-V": {"set_by": "the products' parting", "ΔH_kJ_per_mol": 330, "log10_of_the_prefactor_of_exp(−ΔH/RT)_per_s": 17.0}}}, "species": [{"species": "GaH2(SiH3)", "name": "dihydrido(silyl)gallium", "formula": "H5GaSi", "spin": "singlet", "starts_relaxed": {"by the learned potential": 24, "by DFT, until clearly higher": 3}, "in_PBE0-D3(BJ)": {"bonds_to_the_centre": [{"ligand": "H", "count": 2, "distances_Å": {"Ga–H": 1.558}, "bond_order": 0.95, "relaxed_force_constant_N_per_m": 222, "ligand's_intrinsic_charge_e": -0.15}, {"ligand": "SiH3", "count": 1, "distances_Å": {"Ga–Si": 2.401}, "bond_order": 0.99, "relaxed_force_constant_N_per_m": 137, "ligand's_intrinsic_charge_e": -0.08}], "angles_degrees": {"H–Ga–H": [118], "H–Ga–Si": [121]}, "centre's_charge_e": {"intrinsic": 0.37, "Bader": 0.89}, "dipole_moment_D": 0.13, "highest_filled_level_eV": -7.63, "orbital_gap_eV": 5.5, "zero_point_energy_kJ_per_mol": 96.9, "entropy_at_298_K_J_per_mol_K": 303, "strongest_harmonic_infrared_bands_[cm⁻¹,km/mol]": [[753, 362], [867, 106], [1963, 425], [2186, 62], [2208, 181]], "atoms_Å": "Ga 0.000 0.000 0.000; H -0.693 -0.624 -1.248; H -0.582 -0.336 1.406; Si 1.939 1.397 -0.226; H 1.997 2.088 -1.542; H 2.017 2.428 0.845; H 3.156 0.542 -0.113"}}, {"species": "GaH(SiH3)", "name": "hydrido(silyl)gallium", "formula": "H4GaSi", "spin": "doublet", "⟨S²⟩_in_ωB97M-V": 0.753, "starts_relaxed": {"by the learned potential": 24, "by DFT, until clearly higher": 3}, "in_PBE0-D3(BJ)": {"bonds_to_the_centre": [{"ligand": "H", "count": 1, "distances_Å": {"Ga–H": 1.583}, "bond_order": 0.94, "relaxed_force_constant_N_per_m": 192, "ligand's_intrinsic_charge_e": -0.14}, {"ligand": "SiH3", "count": 1, "distances_Å": {"Ga–Si": 2.434}, "bond_order": 1.0, "relaxed_force_constant_N_per_m": 109, "ligand's_intrinsic_charge_e": -0.06}], "angles_degrees": {"H–Ga–Si": [125]}, "centre's_charge_e": {"intrinsic": 0.2, "Bader": 0.48}, "centre's_intrinsic_spin_population": 0.81, "dipole_moment_D": 0.2, "highest_filled_level_eV": -5.4, "orbital_gap_eV": 2.91, "zero_point_energy_kJ_per_mol": 76.3, "entropy_at_298_K_J_per_mol_K": 305, "strongest_harmonic_infrared_bands_[cm⁻¹,km/mol]": [[843, 290], [1829, 307], [2179, 87], [2195, 80], [2208, 80]], "atoms_Å": "Ga 0.000 0.000 0.000; H -0.978 1.209 0.296; Si 0.908 -1.493 1.694; H 0.280 -1.432 3.045; H 2.353 -1.156 1.836; H 0.816 -2.894 1.202"}}, {"species": "H", "name": "hydrogen atom", "formula": "H", "smiles": "[H]", "spin": "doublet", "⟨S²⟩_in_ωB97M-V": 0.75}], "run_times": ["search over shapes, conformers and spins, with the learned potential OrbMol-v2, 2 runs (6 to 7 atoms): 20 to 23 s each on 4 vCPUs (AMD EPYC).", "PBE0-D3(BJ) relaxations and vibrations, in the DFT code, 3 runs (1 to 7 atoms): 4 to 200 s each on 4 vCPUs (AMD EPYC, Intel Xeon).", "single points in four functionals, with PBE0's charges and bond orders, in the DFT code, 3 runs (1 to 7 atoms): 7 to 56 s each on 4 vCPUs (AMD EPYC, Intel Xeon).", "CCSD(T) in a triple-zeta basis, and MP2 in a quadruple-zeta one, in the DFT code, 2 runs (6 to 7 atoms): 11 to 23 s each on 8 vCPUs (AMD EPYC).", "CCSD(T) in a triple-zeta basis, and MP2 in a quadruple-zeta one, in the DFT code (1 atoms): 2 s on 4 vCPUs (AMD EPYC).", "PBE0-D3(BJ) single points of the two unrelaxed fragments, in the DFT code (6 atoms): 10 s on 4 vCPUs (AMD EPYC)."]}